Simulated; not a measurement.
{"formula": "Ni6PdPt5", "space_group": "Immm", "property": "band gap", "method": {"name": "HSE06, without phonons or spin–orbit coupling", "program": "dft", "known_error": "In our tests HSE06 closed several narrow gaps, of up to 0.3 eV, and an optical one of 0.75 eV. A zero can also be false where the real crystal has a lower symmetry."}, "notes": ["The remaining notes are on the crystal's structure and ground state.", "r²SCAN can give a metal moments that are too large, or that the real one lacks, and can choose the wrong order."], "values": {"band_gap_eV": 0.0}, "structure": {"cell": {"a": 3.832, "b": 7.137, "c": 11.479}, "sites": [["Ni", "4g", 0, 0.2501, 0], ["Ni", "8l", 0, 0.2498, 0.333], ["Pd", "2b", 0, 0.5, 0.5], ["Pt", "2c", 0.5, 0.5, 0], ["Pt", "4i", 0, 0, 0.1662], ["Pt", "4j", 0.5, 0, 0.333]], "relaxed_in": "r²SCAN", "starting_structure": "a calculated one from the Alexandria database"}, "ground_state": {"method": "r²SCAN", "program": "dft", "energy_above_hull_meV_per_atom": 10, "band_gap_eV": 0.0, "band_gap_with_spin_orbit_eV": 0.0, "magnetic_order": "ferromagnetic"}, "notes_on_the_results": {"notes": ["Neither spin has a gap at the Fermi level in HSE06."]}, "run_times": {"this_property": ["HSE06 single point with band energies (12 atoms, 128 k-points, bands at 10 k-points, spin-polarised): 1.7 min on 16 vCPUs (AMD EPYC).", "HSE06 single point (12 atoms, 128 k-points, spin-polarised): 96 s on 16 vCPUs (AMD EPYC).", "Together these used 52 vCPU-minutes."]}}